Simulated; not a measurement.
{"formula": "Na2PtO2", "space_group": "Immm", "property": "phonon spectrum", "method": {"name": "harmonic phonons by finite displacements in r²SCAN", "program": "The DFT code for the forces and phonopy 4.13 for the interpolation, with our own scripts for the force constants and sums", "known_error": "In our tests of r²SCAN on insulators without moments, the highest optical frequency at Γ, without any longitudinal shift, was typically 1.3% from the measured one (91 crystals) and the entropy at 298 K 1.2% (62), with nine in ten within about 6 and 4%, but one soft polar mode was 30% too low."}, "notes": ["The force constants are from frozen waves at 12 distinct wavevectors, on a superlattice that is at least 11 Å across.", "The LO–TO splitting is from Born charges and ε∞ found by perturbation theory with r²SCAN.", "The optical frequencies at Γ are without the shift of the longitudinal modes.", "The sums over the modes are given whether or not the crystal survives to each temperature, and leave out anharmonicity and thermal expansion.", "An instability between the calculated wavevectors could be missed, as could a weak one to a uniform strain.", "The Debye temperature is that of a Debye spectrum with the same mean frequency, and can lie far from the usual one, which rests on the sound waves.", "The dispersion's lines are in the reciprocal axes of the conventional cell, and run from Γ up to the wave that doubles the primitive cell. A point with * is interpolated, which is least sure for the lowest branches, and can make a real mode imaginary. At ζ = 0 the longitudinal modes have their shift for that direction.", "Wavevectors q are in the reciprocal axes of the conventional cell.", "The values leave out spin–orbit coupling.", "The remaining notes are on the crystal's structure and ground state.", "In our tests on compounds of Rh, Ir, Pd, Pt or Au with oxygen or a halogen, the gap in r²SCAN was typically 30 to 50% narrower than HSE06's, which may itself be too wide."], "structure": {"cell": {"a": 3.138, "b": 4.571, "c": 9.428}, "sites": [["Na", "4i", 0, 0, 0.3237], ["Pt", "2a", 0, 0, 0], ["O", "4j", 0.5, 0, 0.1401]], "relaxed_in": "r²SCAN", "starting_structure": "a measured one from the Crystallography Open Database"}, "values": {"has_imaginary_modes": false, "highest_frequency_cm-1": 643, "optical_frequencies_at_gamma_cm-1": [139, 153, 168, 186, 188, 220, 353, 392, 499, 508, 550, 557], "highest_longitudinal_frequency_at_gamma_cm-1": 643, "frequencies_at_zone_boundary_cm-1": {"q = (0, 1/2, 1/2)": [46, 61, 96, 142, 144, 167, 199, 260, 265, 323, 365, 505, 537, 546, 553], "q = (0, 0, 1)": [53, 61, 75, 89, 123, 156, 197, 232, 240, 338, 399, 512, 543, 571, 573], "q = (1/2, 0, 1/2)": [97, 122, 147, 162, 182, 189, 226, 240, 247, 342, 405, 473, 487, 530, 593], "q = (1/2, 1/2, 0)": [104, 147, 166, 195, 203, 203, 232, 267, 275, 276, 378, 476, 488, 525, 591]}, "dispersion_cm-1": {"(ζ, 0, 0)": {"ζ = 0": [0, 0, 0, 153, 154, 168, 186, 188, 220, 353, 392, 508, 550, 557, 643], "ζ = 1/4*": [44, 84, 151, 155, 170, 185, 196, 203, 221, 364, 377, 464, 544, 554, 631], "ζ = 1/2": [96, 122, 145, 161, 184, 189, 227, 236, 250, 342, 405, 472, 492, 526, 595], "ζ = 3/4*": [78, 98, 136, 150, 162, 190, 201, 204, 230, 371, 372, 477, 481, 562, 615], "ζ = 1": [53, 61, 75, 89, 123, 156, 197, 232, 240, 338, 399, 512, 543, 571, 573]}, "(0, ζ, 0)": {"ζ = 0": [0, 0, 0, 139, 153, 186, 188, 204, 220, 353, 414, 499, 508, 550, 557], "ζ = 1/4*": [27, 29, 70, 141, 149, 176, 205, 230, 237, 328, 402, 501, 517, 549, 555], "ζ = 1/2": [47, 58, 92, 139, 147, 178, 193, 254, 290, 294, 373, 505, 537, 546, 553], "ζ = 3/4*": [58, 78, 85, 128, 147, 154, 189, 206, 280, 327, 383, 510, 544, 560, 561], "ζ = 1": [53, 61, 75, 89, 123, 156, 197, 232, 240, 338, 399, 512, 543, 571, 573]}, "(0, 0, ζ)": {"ζ = 0": [0, 0, 0, 139, 153, 168, 186, 220, 236, 353, 392, 499, 550, 557, 590], "ζ = 1/4*": [12, 21, 37, 137, 149, 154, 201, 211, 241, 351, 394, 501, 549, 558, 588], "ζ = 1/2": [24, 40, 67, 121, 132, 155, 200, 217, 244, 345, 396, 505, 547, 561, 584], "ζ = 3/4*": [40, 55, 84, 93, 126, 156, 196, 228, 243, 340, 398, 510, 544, 566, 579], "ζ = 1": [53, 61, 75, 89, 123, 156, 197, 232, 240, 338, 399, 512, 543, 571, 573]}}, "density_of_states": {"bin_width_cm-1": 40, "percent_of_modes": [1, 5, 8, 10, 17, 13, 6, 2, 6, 6, 0, 4, 7, 8, 5, 3, 0]}, "mean_frequency_cm-1": 290, "mean_frequency_by_element_cm-1": {"Na": 208, "Pt": 144, "O": 446}, "debye_temperature_of_the_mean_frequency_K": 557, "widest_gap_cm-1": 44, "branch_groups": [{"branches": 11, "range_cm-1": [0, 414], "kinetic_energy_percent": {"Na": 54, "Pt": 26, "O": 20}}, {"branches": 4, "range_cm-1": [458, 643], "kinetic_energy_percent": {"O": 95}}], "zero_point_energy_meV_per_atom": 54.0, "vibrational_free_energy_meV_per_atom": {"50 K": 54, "100 K": 52, "200 K": 40, "298 K": 19, "600 K": -82, "1000 K": -273}, "vibrational_entropy_J_per_K_mol_atoms": {"50 K": 1.9, "100 K": 6.6, "200 K": 16.2, "298 K": 23.8, "600 K": 39.5, "1000 K": 51.8}, "isochoric_heat_capacity_J_per_K_mol_atoms": {"50 K": 3.9, "100 K": 10.1, "200 K": 17.3, "298 K": 20.6, "600 K": 23.7, "1000 K": 24.5}, "isochoric_specific_heat_at_298_K_J_per_g_K": 0.378, "mean_on_site_force_constant_N_per_m": {"Na": 64, "Pt": 376, "O": 205}, "rms_displacement_along_one_axis_at_298_K_Å": {"Na": 0.109, "Pt": 0.076, "O": 0.091}, "rms_displacement_along_one_axis_at_0_K_Å": {"Na": 0.063, "Pt": 0.03, "O": 0.055}, "rms_displacement_by_axis_at_298_K_Å": {"Na": {"a": 0.112, "b": 0.101, "c": 0.114}, "Pt": {"a": 0.063, "b": 0.082, "c": 0.081}, "O": {"a": 0.078, "b": 0.105, "c": 0.088}}}, "ground_state": {"method": "r²SCAN", "program": "dft", "energy_above_hull_meV_per_atom": 0, "magnetic_order": "none"}, "notes_on_the_results": {"notes": ["The zone's boundary is listed only where a wave doubles the cell. The softest mode there has 79% of its kinetic energy on Pt and 12% on O, and moves the atoms mostly along a."]}, "run_times": {"this_property": ["r²SCAN single point, 7 runs (5 atoms, 512 k-points): 11 to 17 s each on 4 vCPUs (AMD EPYC), summing to 94 s.", "r²SCAN single point, 49 runs: from 9 s (10 atoms, 256 k-points) to 25 s (20 atoms, 128 k-points) on 16 vCPUs, summing to 13 min.", "r²SCAN DFPT permittivity and Born charges with their ground state (5 atoms, 192 k-points, further k-points of its own for the field's response): 11 s on 4 vCPUs (AMD EPYC).", "phonopy, phonon spectrum and thermal properties from given force constants (5 atoms): 2 s on 4 vCPUs (AMD EPYC).", "phonopy, phonon density of states from given force constants (5 atoms): 2 s on 4 vCPUs (AMD EPYC).", "phonopy, phonon dispersion from given force constants (5 atoms): 1 s on 4 vCPUs (AMD EPYC).", "Together these used 3.7 vCPU-hours."]}}